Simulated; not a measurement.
{"formula": "Nb2Cr3Si", "space_group": "P6_3/mmc", "property": "orbital make-up of the electronic states", "method": {"name": "r²SCAN, with Löwdin's projections of the states", "program": "our DFT code", "known_error": "In our tests on 61 crystals, our DFT code and VASP agreed within 0.05 eV on a centre and 1 point on a share nine times in ten, but another choice of orbitals often changes a share by 10 to 60% of itself, and typically moves a centre by 0.1 eV, or by 0.3 for an early metal's d and 0.7 for a metal's p."}, "notes": ["Our DFT code projects the states on free atoms' orbitals, made orthogonal by Löwdin's method, and our own script averages over energy, so counts and shares are approximate.", "A shell's centre is the mean energy of the middle 80% of its filled states, over all its element's atoms, and its marks are the means around their 10% and 90% points. Its count includes its share of the bonds, so a formally empty shell has one too.", "Energies are from the Fermi level, and states are counted down to −17 eV. A shell may have gaps between its marks, so its centre is a mean and needn't be a level. Weight in a distant band can pull a mark far out, and the centre too.", "Densities of states are of both spins, and are converged to about 5%, except beside narrow peaks and in dips. Those at the Fermi level are averaged over about 0.1 eV, so beside a steep edge they take in its tail.", "The rest of the states lies in shells that aren't named, such as most elements' outer s, or in no orbital, as between the atoms. Most metals' empty p shells aren't projected on, so their neighbours' counts and shares take in part of that weight.", "The remaining notes are on the crystal's structure and ground state.", "r²SCAN puts the magnetic metals Cr, Fe and Co too low in energy beside many of their compounds, so one that has been made can seem unstable, most of all where that element is among its competing phases."], "structure": {"cell": {"a": 4.83, "c": 8.124}, "sites": [["Nb", "4f", "1/3", "2/3", 0.0647], ["Cr", "6h", 0.8281, 0.6562, 0.25], ["Si", "2a", 0, 0, 0]], "relaxed_in": "r²SCAN", "starting_structure": "a calculated one from the Open Quantum Materials Database"}, "values": {"filled_shells": {"Nb 4d": {"electrons_per_atom": 4.2, "centre_eV": -2.31, "lower_mark_eV": -4.7, "upper_mark_eV": -0.7}, "Cr 3d": {"electrons_per_atom": 5.2, "centre_eV": -2.07, "lower_mark_eV": -4.0, "upper_mark_eV": -0.8}, "Si 3p": {"electrons_per_atom": 2.9, "centre_eV": -3.99, "lower_mark_eV": -5.7, "upper_mark_eV": -1.4}}, "states_at_the_fermi_level_per_eV_per_atom": 0.38, "mean_states_per_eV_per_atom_in_ranges_from_the_fermi_level": {"−1.5 to 0 eV": 0.98, "−0.3 to 0 eV": 0.39, "0 to 0.3 eV": 0.49, "0 to 1.5 eV": 1.17}, "shares_at_the_fermi_level_percent": {"Cr 3d": 51, "Nb 4d": 35, "Si 3p": 5, "the rest": 9}, "states_at_the_fermi_level_per_eV_per_atom_of_its_element": {"Nb 4d": 0.39, "Cr 3d": 0.39, "Si 3p": 0.12}}, "ground_state": {"method": "r²SCAN", "program": "our DFT code", "energy_above_hull_meV_per_atom": 94, "magnetic_order": "none"}, "notes_on_the_results": {"notes": ["Within 1.5 eV of the Fermi level the density of states, per eV and atom and averaged over about 0.1 eV, is highest (1.77) at +1.05 eV. Within 1.5 eV of the Fermi level it is lowest (0.31) at −0.10 eV."]}, "run_times": {"this_property": ["Our DFT code, r²SCAN single point with density of states (12 atoms, 405 k-points, 2,048-point k-mesh for the density of states): 16 s on 16 vCPUs (AMD EPYC)."]}}